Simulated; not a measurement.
{"formula": "Sc4Cu3In", "space_group": "R-3m", "property": "Bader charges", "method": {"name": "r²SCAN, with Bader's analysis of the density", "program": "our DFT code", "known_error": "In our tests on over 100 crystals, our DFT code's and VASP's mean charges of an element differed by 0.01 e in the median, and by about 0.3 e at most, in perchlorates, where our DFT code's match a calculation with all the electrons."}, "notes": ["Sites are numbered by element in the order of the structure's list, and are given only where an element's atoms differ by 0.05 e or more.", "A Bader charge is not an oxidation state: in a salt it's usually smaller, and in an alloy it also counts how the atoms share the space.", "Our own script averages the atoms' charges, and gives any maximum of the density on a bond between two like atoms of a non-metal or metalloid to those atoms.", "Electrons between the atoms, as in an electride, count as an atom's unless the density has a maximum there."], "structure": {"cell": {"a": 4.703, "c": 22.98}, "sites": [["Sc", "6c", 0, 0, 0.1168], ["Sc", "6c", 0, 0, 0.3684], ["Cu", "3a", 0, 0, 0], ["Cu", "6c", 0, 0, 0.2459], ["In", "3b", 0, 0, 0.5]], "relaxed_in": "r²SCAN", "starting_structure": "a calculated one from the Alexandria database"}, "values": {"mean_charges_e": {"Sc": 1.47, "Cu": -1.51, "In": -1.37}, "charges_of_unlike_sites_e": {"Cu1": -1.74, "Cu2": -1.39}, "mean_basin_volumes_Å3": {"Sc": 12.0, "Cu": 23.3, "In": 28.8}}, "ground_state": {"method": "r²SCAN", "program": "our DFT code", "energy_above_hull_meV_per_atom": 38, "magnetic_order": "none"}, "run_times": {"this_property": ["Our DFT code, r²SCAN single point with Bader charges (8 atoms, 784 k-points): 42 s on 4 vCPUs (Intel Xeon)."]}}